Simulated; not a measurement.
{"formula": "Sc4C3", "space_group": "I-43d", "property": "point defect", "of": {"defect": "N on C's site"}, "method": {"name": "r²SCAN supercell at one k-point, searched from several starting structures in PBEsol, corrected for its size, and set against HSE06's band edges", "program": "VASP 6.6.1, with our DFT code for the band edges and the permittivity, and pydefect 0.10.1 for the correction", "known_error": "Twenty donors' levels were 0.15 eV from measured ones on average, but the seven deeper than 0.1 eV were 0.4 off and the worst 1.4; formation energies were 0.5 eV off for Schottky and Frenkel pairs, nearly all in halides, and a like calculation of neutral oxygen vacancies was 0.8 eV off."}, "notes": ["Charges from +1 to −1 were calculated, in a supercell of 56 atoms whose images lie 10.2 Å apart. There, at one mean-value k-point, away from Γ, VASP relaxed nine defect structures with PBEsol, and then, with r²SCAN, the best at each charge that the defect held. A relaxation stops, often at its first step in the second functional, once it is predicted to gain under 4 meV more in the first or 8 meV in the second, and that gain is counted. One that runs out of steps may have up to 50 meV left. The size correction (after Kumagai and Oba) uses a static permittivity of 52.", "N₂ is taken as no richer than at 1000 K and 1 bar, and all else is at 0 K.", "A DX centre isn't ruled out, since the search has missed that deep state of charge −1 in other such donors. Only the nearest neighbours are listed, so longer bonds may be left out.", "The remaining notes are on the crystal's structure and ground state.", "In an intermetallic compound, boride, carbide or silicide of a transition metal, the gap in r²SCAN can be too wide as well as too narrow."], "caution": "Some of these results are doubtful; see the notes after them.", "structure": {"cell": {"a": 7.203}, "sites": [["Sc", "16c", 0.0491, 0.0491, 0.0491], ["C", "12a", 0.375, 0, 0.25]], "relaxed_in": "r²SCAN", "starting_structure": "a calculated one from the Materials Project"}, "values": {"host_band_gap_eV": 1.01, "stable_charges": [1, 0], "further_charges_may_be_stable": true, "transition_levels": [{"charges": "+1/0", "above_valence_band_eV": 1.01, "below_conduction_band_eV": 0.0, "kind": "shallow donor"}], "formation_energy_with_fermi_level_at_valence_band_top_eV": {"+1": 0.31, "0": 1.32}, "formation_energy_with_fermi_level_in_mid_gap_eV": 0.81, "growth_for_these_energies": {"favours_the_defect": "most", "chemical_potentials_from_elements_at_0_K_eV": {"N": -4.0, "C": -1.01}, "in_equilibrium_with": ["solid Sc₂C (structure by analogy)", "solid ScN from the Materials Project"]}}, "ground_state": {"method": "r²SCAN", "program": "our DFT code", "energy_above_hull_meV_per_atom": 0, "magnetic_order": "none"}, "notes_on_the_results": {"notes": ["Aligned by the mean electrostatic potential, HSE06's valence-band top lies 0.16 eV below r²SCAN's, and its conduction-band bottom 0.27 eV above r²SCAN's, whose gap is 0.58 eV with the supercell's settings. Unless it is said below, a deep level stays put while those edges move, so its depth changes by that edge's shift.", "The level (+1/0) is shallow: no deeper state of its electron was found by a search that began in PBEsol, and a hydrogen-like model with a calculated band mass of 0.38 free-electron masses binds it by under 0.01 eV.", "At a charge of +1, it has 4 Sc at 2.22 Å, where C had 4 Sc at 2.25 Å.", "With the Fermi level at the valence-band top, the formation energy is 2.79 eV at a charge of −1. By these runs that charge is never stable, and in a larger cell the defect may not keep it."]}, "run_times": {"this_property": ["Our DFT code, r²SCAN single point (14 atoms, 4×4×4 k-mesh): 8 s on 4 vCPUs (AMD EPYC).", "Our DFT code, HSE06 single point with band energies (14 atoms, 5×5×5 k-mesh, bands at 2 k-points): 63 s on 16 vCPUs (AMD EPYC).", "Our DFT code, r²SCAN single point with band energies (14 atoms, 5×5×5 k-mesh, bands at 4 k-points): 8 s on 4 vCPUs (AMD EPYC).", "Our DFT code, r²SCAN DFPT Γ-point phonons, permittivity and Born charges with their ground state (14 atoms, 6×6×6 k-mesh, 10×10×10 k-mesh for the density and further k-points of its own for the field's response): 57 s on 16 vCPUs (AMD EPYC).", "pydefect, finite-size charge corrections, 8 runs: 2 s each on 4 vCPUs (AMD EPYC), summing to 16 s.", "Its runs, timed or not, include those on the perfect crystal, and any on an element, but not those behind its hull of competing phases."]}}